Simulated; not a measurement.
{"formula": "NiAuSn6", "space_group": "R-3", "property": "orbital make-up of the electronic states", "method": {"name": "r²SCAN, with Löwdin's projections of the states", "program": "our DFT code", "known_error": "In our tests on 61 crystals, our DFT code and VASP agreed within 0.05 eV on a centre and 1 point on a share nine times in ten, but another choice of orbitals often changes a share by 10 to 60% of itself, and typically moves a centre by 0.1 eV, or by 0.3 for an early metal's d and 0.7 for a metal's p."}, "notes": ["Our DFT code projects the states on free atoms' orbitals, made orthogonal by Löwdin's method, and our own script averages over energy, so counts and shares are approximate.", "A shell's centre is the mean energy of the middle 80% of its filled states, over all its element's atoms, and its marks are the means around their 10% and 90% points. Its count includes its share of the bonds, so a formally empty shell has one too.", "Energies are from the Fermi level, and states are counted down to −12 eV, or −17 for Sn 5s and Sn 5p. A shell may have gaps between its marks, so its centre is a mean and needn't be a level. Weight in a distant band can pull a mark far out, and the centre too.", "Densities of states are of both spins, and are converged to about 5%, except beside narrow peaks and in dips. Those at the Fermi level are averaged over about 0.1 eV, so beside a steep edge they take in its tail.", "The rest of the states lies in shells that aren't named, such as most elements' outer s, or in no orbital, as between the atoms. Most metals' empty p shells aren't projected on, so their neighbours' counts and shares take in part of that weight.", "These states are calculated without spin–orbit coupling, which would split Au 5d and Sn 5p.", "The remaining notes are on the crystal's structure and ground state.", "r²SCAN puts grey tin, the reference for Sn, about 0.1 eV per atom too far below white tin, the metal (against the real difference in Mehl et al., arXiv:2010.07168). So a metal's formation energy can be about 0.1 eV too high for each Sn atom, as our fit to measured intermetallics also finds, with a wide scatter. That changes its energy above the hull only where elemental Sn is a competing phase."], "values": {"filled_shells": {"Ni 3d": {"electrons_per_atom": 8.9, "centre_eV": -2.17, "lower_mark_eV": -3.3, "upper_mark_eV": -1.2}, "Au 5d": {"electrons_per_atom": 9.6, "centre_eV": -4.97, "lower_mark_eV": -6.3, "upper_mark_eV": -3.9}, "Sn 5s": {"electrons_per_atom": 1.6, "centre_eV": -6.86, "lower_mark_eV": -9.8, "upper_mark_eV": -2.2}, "Sn 5p": {"electrons_per_atom": 2.4, "centre_eV": -3.17, "lower_mark_eV": -8.0, "upper_mark_eV": -0.6}}, "states_at_the_fermi_level_per_eV_per_atom": 0.43, "mean_states_per_eV_per_atom_in_ranges_from_the_fermi_level": {"−1.5 to 0 eV": 0.58, "−0.3 to 0 eV": 0.42, "0 to 0.3 eV": 0.37, "0 to 1.5 eV": 0.46}, "shares_at_the_fermi_level_percent": {"Sn 5p": 70, "Sn 5s": 12, "Ni 3d": 9, "Au 5d": 2, "the rest": 7}, "states_at_the_fermi_level_per_eV_per_atom_of_its_element": {"Ni 3d": 0.33, "Au 5d": 0.067, "Sn 5s": 0.069, "Sn 5p": 0.4}}, "structure": {"cell": {"a": 6.415, "c": 16.162}, "sites": [["Ni", "3a", 0, 0, 0], ["Au", "3b", 0, 0, 0.5], ["Sn", "18f", 0.0317, 0.3981, 0.4149]], "relaxed_in": "r²SCAN", "starting_structure": "a calculated one from the Alexandria database"}, "ground_state": {"method": "r²SCAN", "program": "our DFT code", "energy_above_hull_meV_per_atom": 119, "magnetic_order": "none"}, "notes_on_the_results": {"notes": ["Within 1.5 eV of the Fermi level the density of states, per eV and atom and averaged over about 0.1 eV, is highest (0.82) at −1.45 eV. Within 1.5 eV of the Fermi level it is lowest (0.36) at +0.20 eV."]}, "run_times": {"this_property": ["Our DFT code, r²SCAN single point with density of states (8 atoms, 7×7×7 k-mesh, 13×13×13 k-mesh for the density of states): 49 s on 16 vCPUs (Intel Xeon)."]}}